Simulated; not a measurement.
{"formula": "La3Pd4Si2", "space_group": "C2/m", "property": "Bader charges", "method": {"name": "r²SCAN, with Bader's analysis of the density", "program": "our DFT code", "known_error": "In our tests on over 100 crystals, our DFT code's and VASP's mean charges of an element differed by 0.01 e in the median, and by about 0.3 e at most, in perchlorates, where our DFT code's match a calculation with all the electrons."}, "notes": ["Sites are numbered by element in the order of the structure's list, and are given only where an element's atoms differ by 0.05 e or more.", "A Bader charge is not an oxidation state: in a salt it's usually smaller, and in an alloy it also counts how the atoms share the space.", "Our own script averages the atoms' charges, and gives any maximum of the density on a bond between two like atoms of a non-metal or metalloid to those atoms.", "Electrons between the atoms, as in an electride, count as an atom's unless the density has a maximum there."], "structure": {"cell": {"a": 11.228, "b": 4.308, "c": 8.634, "beta": 103.79}, "sites": [["La", "2a", 0, 0, 0], ["La", "4i", 0.3299, 0, 0.3303], ["Pd", "4i", 0.0578, 0, 0.3783], ["Pd", "4i", 0.2864, 0, 0.9253], ["Si", "4i", 0.3956, 0, 0.7144]], "relaxed_in": "r²SCAN", "starting_structure": "a calculated one from the Alexandria database"}, "values": {"mean_charges_e": {"La": 1.6, "Pd": -1.05, "Si": -0.3}, "charges_of_unlike_sites_e": {"Pd1": -1.1, "Pd2": -1.0}, "mean_basin_volumes_Å3": {"La": 22.0, "Pd": 24.1, "Si": 20.2}}, "ground_state": {"method": "r²SCAN", "program": "our DFT code", "energy_above_hull_meV_per_atom": 39, "magnetic_order": "none"}, "run_times": {"this_property": ["Our DFT code, r²SCAN single point with Bader charges (9 atoms, 480 k-points): 14 s on 16 vCPUs (AMD EPYC)."]}}